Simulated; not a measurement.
{"material": "amorphous Sb₄₃Ge₂₄Se₂₆Te₇", "family": "selector and phase-change alloys", "design": {"base": "Sb", "second": "Ge", "second_percent": 24, "third": "Te", "third_percent": 7, "fourth": "Se", "fourth_percent": 26}, "nominal_atomic_percent": {"Ge": 24.0, "Sb": 43.0, "Se": 26.0, "Te": 7.0}, "method": "One cell of this glass, which learned potentials quenched from the melt and DFT then relaxed. One cell's values scatter about the glass's. The melts were cooled under a load, which was chosen to bring six trial glasses near their measured densities. So fast a quench leaves more disorder than a real glass has, and the composition may really crystallise or unmix. VASP then calculated the cells in r²SCAN+rVV10 at one k-point, without spin. A cell counts as relaxed if no force is over 0.15 eV/Å. A learned potential proposes how the ions follow a strain or a field, and directions in which it slides are pinned. That can leave one cell's modulus a fifth too high. The moduli are Voigt's averages, an upper bound. Neighbours are counted within 0.4 Å of the sum of their covalent radii but not across four-membered rings, and their means are over the atoms. The mean bond length averages each kind of bond's median. The formation energy is from the elements' crystals and molecules, whose runs had their own cutoff and k-meshes, with no correction. The electrons' responses are plain r²SCAN's. The spectrum is of independent electrons on a finer mesh, with the empty bands raised by HSE06's shift. Tauc's line is fitted where α is 100,000 to 400,000 per cm. The index is at 1550 nm, from that spectrum alone. The index leaves out the defects' absorption, below the Tauc gap or under 0.25 eV in r²SCAN. A nearly gapless cell's index can be a fifth from the others'.", "check_against_measurements": {"summary": "Against measurements on chalcogenide films and glasses, this method's mean error, and its root-mean-square error in a change, were: density 3% low and 4% (32 cases, and 1 with no value); Young's modulus 14% low and 20% (32 cases); index 7% high and 11% (18 cases); dielectric constant κ 4% high and 24% (8 cases, and 2 with no value); Tauc gap 22% low and 29% (27 cases). Over amorphous materials of all sorts, they were 1% high and 2% for 50 bond lengths, and 1% high and 13% for 53 coordination numbers. Between like materials the Tauc gap did no better than predicting no change. There were too few cases to judge dielectric constant κ. No formation energy or thermal conductivity was compared.", "properties": {"density": {"bar": "met", "least_change_taken_as_resolved": "10%"}, "Young's modulus": {"bar": "missed, with an error in a change of 20%, against a bar of 13% and 44% for predicting no change", "least_change_taken_as_resolved": "22%"}, "refractive index": {"bar": "missed, with an error in a change of 11%, against a bar of 3.5% and 22% for predicting no change", "least_change_taken_as_resolved": "13%"}, "mean bond length": {"bar": "missed, with an error in a change of 2.7% among films, against a bar of 2% and 22% for predicting no change", "least_change_taken_as_resolved": "4%"}, "mean coordination number": {"bar": "missed, with an error in a change of 13% (15% among films), against a bar of 10% and 69% for predicting no change", "least_change_taken_as_resolved": "17%"}}, "failed": {"Tauc gap, between like materials": "an error in a change of 29%, against a bar of 9% and 24% for predicting no change"}}, "atoms_in_the_cell": {"Ge": 24, "Sb": 44, "Se": 26, "Te": 7}, "density_g_per_cm3": 5.449, "youngs_modulus_gpa": 28.65, "mean_coordination": 2.97, "mean_bond_length_angstrom": 2.682, "formation_energy_ev_per_atom": -0.008, "refractive_index": 4.267, "bulk_modulus_gpa": 20.405, "shear_modulus_gpa": 11.315, "hse06_gap_between_levels_at_gamma_ev": 0.635, "failures": ["It gave no response to a field. Its ε∞ was very uneven or far too large, as a level in the gap can make it, and is left out."], "structure_from_the_learned_potential": {"cubic_cell_side_angstrom": 14.408, "positions_angstrom": {"Ge": [[8.628, 13.843, 2.575], [3.439, 9.309, 6.247], [13.198, 7.349, 2.94], [10.841, 8.196, 3.305], [1.071, 8.251, 6.842], [7.728, 1.122, 1.033], [12.855, 11.503, 8.871], [13.354, 13.144, 10.757], [13.867, 5.939, 9.197], [12.197, 8.712, 11.429], [4.815, 0.953, 10.91], [2.44, 11.715, 12.902], [11.24, 2.256, 1.455], [14.09, 2.6, 4.282], [5.51, 12.042, 0.514], [10.618, 6.582, 8.489], [8.052, 3.779, 7.456], [14.249, 13.098, 3.726], [11.781, 1.849, 11.874], [12.819, 11.586, 2.306], [1.356, 10.034, 3.693], [8.267, 1.421, 11.457], [2.17, 6.25, 10.611], [13.962, 13.481, 6.194]], "Sb": [[3.083, 4.011, 13.288], [1.558, 4.414, 4.769], [5.656, 4.154, 0.121], [1.538, 8.771, 11.184], [10.724, 10.828, 3.759], [5.194, 1.744, 1.6], [12.315, 12.988, 0.109], [8.564, 11.252, 1.85], [4.53, 11.7, 10.885], [1.765, 4.309, 1.902], [3.755, 12.005, 5.991], [12.26, 4.765, 7.426], [13.947, 8.678, 9.056], [10.093, 2.256, 8.341], [7.74, 8.512, 10.606], [13.963, 6.406, 5.414], [2.18, 2.154, 7.364], [3.722, 7.715, 13.644], [7.799, 0.05, 5.047], [5.364, 3.825, 7.581], [5.476, 2.503, 4.99], [1.245, 12.105, 7.725], [11.079, 8.772, 7.041], [6.811, 10.634, 12.309], [2.414, 14.269, 9.158], [5.444, 7.633, 9.148], [4.086, 6.047, 1.644], [9.919, 11.494, 13.674], [12.076, 4.036, 3.285], [13.769, 1.648, 6.729], [0.665, 0.765, 11.258], [8.938, 10.141, 8.396], [5.916, 10.93, 3.95], [0.015, 5.11, 11.696], [4.529, 5.819, 11.597], [8.797, 14.255, 9.35], [7.633, 6.477, 12.816], [6.362, 8.574, 14.313], [10.15, 6.7, 14.215], [5.949, 11.89, 7.942], [4.769, 14.401, 13.648], [13.545, 5.383, 1.162], [10.275, 1.425, 5.592], [7.975, 11.731, 5.771]], "Se": [[11.041, 6.578, 10.852], [9.013, 7.311, 2.024], [6.427, 2.831, 11.219], [13.227, 2.343, 10.053], [14.252, 10.048, 5.497], [3.1, 8.507, 3.93], [9.856, 3.191, 11.69], [2.199, 14.034, 13.659], [11.196, 9.132, 13.854], [10.726, 10.824, 10.151], [9.048, 3.096, 0.999], [3.652, 9.632, 9.461], [14.1, 7.463, 12.835], [11.821, 12.705, 6.998], [8.289, 5.989, 8.387], [3.0, 2.66, 11.006], [5.437, 13.197, 2.736], [2.052, 12.261, 3.364], [1.791, 5.719, 8.313], [12.828, 2.207, 13.985], [3.227, 1.115, 5.238], [11.032, 0.009, 2.382], [8.04, 14.329, 13.357], [9.822, 7.352, 5.279], [11.161, 13.975, 11.493], [3.368, 10.762, 0.507]], "Te": [[8.762, 3.759, 4.927], [13.977, 11.35, 12.66], [6.018, 8.587, 6.491], [6.206, 0.304, 8.219], [14.3, 9.448, 1.609], [5.171, 5.35, 5.219], [0.385, 0.894, 2.443]]}}, "structure_relaxed_by_dft": {"cubic_cell_side_angstrom": 14.52, "positions_angstrom": {"Ge": [[8.827, 13.905, 2.477], [3.641, 9.546, 6.349], [13.214, 7.363, 3.027], [10.863, 8.237, 3.421], [1.205, 8.29, 6.889], [7.805, 0.972, 0.91], [12.856, 11.544, 8.894], [13.421, 13.219, 10.804], [14.119, 5.948, 9.19], [12.356, 8.755, 11.452], [4.898, 0.874, 11.024], [2.367, 11.863, 12.864], [11.308, 2.216, 1.353], [14.131, 2.576, 4.283], [5.358, 12.134, 0.313], [10.711, 6.627, 8.59], [8.03, 3.881, 7.5], [14.364, 13.168, 3.792], [11.851, 1.844, 11.903], [12.974, 11.611, 2.355], [1.44, 10.107, 3.799], [8.34, 1.432, 11.483], [2.247, 6.271, 10.706], [14.114, 13.515, 6.296]], "Sb": [[3.297, 3.886, 13.339], [1.481, 4.425, 4.758], [5.709, 4.14, 0.39], [1.523, 8.802, 11.204], [10.927, 10.875, 3.864], [5.334, 1.61, 1.789], [12.499, 13.038, 0.146], [8.908, 11.288, 1.869], [4.675, 11.789, 10.913], [1.67, 4.379, 1.887], [3.756, 12.33, 6.051], [12.364, 4.836, 7.435], [14.069, 8.65, 9.058], [10.095, 2.299, 8.233], [7.755, 8.644, 10.804], [14.097, 6.482, 5.514], [2.11, 2.163, 7.491], [3.698, 7.763, 13.817], [7.727, 0.163, 4.784], [5.307, 3.966, 7.744], [5.405, 2.712, 5.103], [1.416, 12.159, 7.814], [11.025, 8.892, 7.207], [6.834, 10.82, 12.542], [2.416, 14.383, 9.266], [5.55, 7.696, 9.214], [4.011, 6.085, 1.704], [10.233, 11.506, 13.645], [12.104, 3.975, 3.206], [13.856, 1.602, 6.756], [0.613, 0.755, 11.353], [8.873, 10.227, 8.579], [6.623, 10.752, 3.755], [0.054, 5.126, 11.755], [4.613, 5.876, 11.791], [8.795, 14.445, 9.3], [7.652, 6.563, 12.988], [6.344, 8.65, 14.481], [10.138, 6.799, 14.429], [5.963, 12.096, 7.953], [4.612, 0.13, 13.845], [13.583, 5.457, 1.186], [10.14, 1.596, 5.445], [8.056, 12.095, 5.863]], "Se": [[11.161, 6.616, 10.925], [8.986, 7.49, 2.098], [6.469, 2.797, 11.309], [13.308, 2.307, 10.079], [14.398, 10.08, 5.574], [3.305, 8.714, 3.995], [9.924, 3.197, 11.739], [2.085, 14.152, 13.815], [11.382, 9.121, 13.945], [10.827, 10.854, 10.26], [9.084, 2.988, 0.96], [3.75, 9.671, 9.572], [14.31, 7.429, 12.92], [11.887, 12.928, 7.062], [8.374, 6.01, 8.575], [3.105, 2.595, 11.036], [5.521, 12.862, 2.728], [2.052, 12.354, 3.412], [1.956, 5.66, 8.4], [12.907, 2.207, 14.036], [3.138, 1.27, 5.287], [11.185, 0.019, 2.391], [8.077, 14.365, 13.301], [9.746, 7.529, 5.405], [11.252, 14.068, 11.601], [3.243, 10.883, 0.387]], "Te": [[8.66, 4.001, 4.942], [14.048, 11.402, 12.759], [6.302, 8.894, 6.734], [6.213, 0.451, 8.258], [14.439, 9.423, 1.728], [4.958, 5.51, 5.411], [0.368, 0.858, 2.457]]}}, "run_times": ["melt and quench on a learned NEP in LAMMPS, and an anneal on PET-MAD-S 1.6, 6 runs (99 to 101 atoms): 736 to 940 s each on 4 vCPUs (AMD EPYC, Intel Xeon).", "r²SCAN+rVV10 relaxation in VASP, 6 runs (99 to 101 atoms): 374 to 1,084 s each on 16 vCPUs (AMD EPYC, Intel Xeon).", "r²SCAN response to a field in VASP, 2 runs (99 to 101 atoms): 3,532 to 4,188 s each on 16 vCPUs (AMD EPYC, Intel Xeon).", "r²SCAN+rVV10 elastic constants in VASP, 6 runs (99 to 101 atoms): 609 to 1,404 s each on 16 vCPUs (AMD EPYC, Intel Xeon).", "HSE06 levels in VASP, 4 runs (99 to 101 atoms): 164 to 235 s each on 16 vCPUs (AMD EPYC, Intel Xeon).", "r²SCAN optical spectrum in VASP, 4 runs (99 to 101 atoms): 445 to 721 s each on 16 vCPUs (AMD EPYC).", "r²SCAN response to a field in VASP, with no result, 2 runs: 76 to 139 s each on 16 vCPUs (AMD EPYC, Intel Xeon).", "r²SCAN+rVV10 force constants in VASP (101 atoms): 713 s on 16 vCPUs (AMD EPYC)."]}